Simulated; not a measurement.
{"material": "amorphous SiO₂/largely crystalline HfO₂ with an oxide layer of 50% W and 50% Zr, at 10.9×10¹⁴ cations/cm²", "family": "thinner and thicker dipole layers between amorphous silica and largely crystalline hafnia", "design": {"dopant": "Zr", "codopant": "W", "share": 50, "cations": 12}, "added_cations_1e14_per_cm2": {"W": 5.44, "Zr": 5.44}, "method": "Learned potentials made this structure. NEP89 quenched the two films, and PET-MAD relaxed them, and then, with every mass set to 25 u, melted the middle of the stack at 5000 K, held it at 3200 K for 4.5 ps, cooled it to 1400 K in 9 ps and then to 100 K, and relaxed it. r²SCAN at 500 eV (PAW, Γ point, dipole correction) then relaxed it for up to 12 steps, towards 0.12 eV/Å. Atoms tagged 0 stayed where the potentials put them, and those tagged 2 moved as one body. The undoped stacks' and crystalline oxides' values were calculated beforehand in the DFT code, with the same PAW files. A threshold shift is the vacuum step of a blank, which is the same stack with a layer of HfO₂, less this stack's. The blank's layer has as many cations as this one. What HSE06 adds to the blank is taken from a blank with eight. No cell was tested for whether bonds still join the silica to the hafnia.", "check_against_measurements": "At this dose the method failed its check. With La, Al and Y, mean shifts from the blank were 0.37 V off, where predicting no shift gives 0.29, though the three came out in the measured order. From the stack with no layer, which wasn't the check's zero, they were 0.20 V off. The measured values were interpolated or scaled from other doses, and the other elements and quantities are unchecked at this one. No measured shift was compared for W. No measured shift was compared for Zr.", "limits": "There is no silicon channel, gate metal or fixed charge, and the layer was put at the interface by hand. The potentials have no explicit long-range electrostatics. PET-MAD's energies favour large dipoles more than r²SCAN's do, so it probably exaggerates differences between layers. The slab's free faces can set its gap. The melt's height is fixed by an assumed volume for each oxide, which the added thickness mostly repeats.", "note": "This is one small glass. Its step scatters from glass to glass by 0.6 to 1.2 V, depending on the layer, so only the mean of many is a prediction. A state's shares are as the DFT code divides it among the atoms, and another division would give other shares.", "zero_of_the_shifts": "The blank only adds HfO₂ to HfO₂, which should shift nothing, yet its vacuum step lies 0.41 ± 0.05 V from that of the stack with no layer, for an unknown cause. So the zero of these shifts is unsure by about that much, and those from the blank were mostly more negative than the measured ones. This layer's mean shift is negative from the blank and positive from the stack with no layer, so the calculation doesn't show which way it moves a threshold.", "threshold_shift_of_all_cells_V": {"mean": -0.16, "standard_error": 0.068, "cells": 128, "mean_from_the_stack_with_no_layer": 0.25}, "r2SCAN": {"vacuum_step_hafnia_less_silica_eV": -0.777, "slab_gap_eV": 2.154, "highest_filled_state_shares": {"O": 0.95, "Si": 0.0, "Hf": 0.03, "W": 0.02, "Zr": 0.01}, "lowest_empty_state_shares": {"O": 0.36, "Si": 0.02, "Hf": 0.0, "W": 0.6, "Zr": 0.02}, "threshold_shift_V": -0.307, "largest_force_left_eV_per_angstrom": 0.096, "dopants": {"W": {"effective_coordination_number": 4.08, "oxygen_bond_angstrom": 1.806, "share_of_its_oxygens_on_Si": 0.19, "share_of_its_oxygens_on_Hf": 0.35}, "Zr": {"effective_coordination_number": 5.07, "oxygen_bond_angstrom": 2.051, "share_of_its_oxygens_on_Si": 0.14, "share_of_its_oxygens_on_Hf": 0.57}}, "Si_O_Si_bridges": 44, "oxygens_on_one_Si": 8, "O_O_bonds": 0}, "structure_from_the_learned_potentials": {"cell_angstrom": [10.5, 10.5, 32.0], "elements": "O O O Si O O Si O O Si Si Si O O Si Si O Si O Si O Si Si Si O O Si O Si O O O Si Si O O Si O O Si O O Si O O O O O O O O O O Si O Si Si O O Si O O O O O O O O Si O O O O O O O Hf Hf Hf Hf Hf Hf O Hf O Hf O O O O Hf O Hf O O O Hf O O Hf O O O O O O Hf Hf O O O O Hf Hf O O O O O O O O O O Hf O O O O O Hf Hf Hf Hf O Hf O Hf O O O O O Hf O O O O O W O W O O O O Zr O Zr O Zr O W O O O O O O O Zr O O O W Zr W O Zr O O O O O W O", "tags": "100100001000001110111101111100100010100001000010111100110001100001110101211222212111111212221122221122111111212121212111212221212211222212121221111111111111111111111111111111111111111111", "positions_angstrom": [[2.255, 9.483, 13.502], [1.394, 6.51, 7.624], [8.62, 4.161, 5.366], [1.664, 4.09, 12.201], [8.257, 10.079, 8.906], [5.277, 7.773, 5.838], [3.845, 8.242, 6.406], [9.301, 0.424, 6.804], [4.866, 8.508, 10.189], [4.896, 7.31, 9.117], [1.675, 0.043, 8.992], [8.517, 4.153, 8.494], [9.757, 8.275, 7.538], [2.667, 0.768, 7.955], [10.186, 7.486, 11.26], [6.601, 3.22, 11.421], [5.384, 4.25, 11.681], [6.628, 7.547, 6.692], [4.453, 5.923, 9.816], [3.789, 9.235, 13.907], [4.064, 2.063, 10.09], [8.283, 9.778, 10.543], [4.367, 3.67, 6.409], [5.59, 8.327, 11.612], [9.609, 8.927, 10.854], [0.167, 4.479, 11.622], [9.108, 4.884, 11.362], [6.584, 8.055, 15.631], [2.022, 5.938, 6.241], [6.277, 7.185, 8.259], [9.046, 6.446, 11.797], [3.202, 4.806, 6.274], [3.911, 0.792, 6.944], [8.727, 9.536, 7.456], [6.475, 2.712, 9.857], [3.847, 7.892, 8.01], [0.854, 8.647, 13.808], [3.892, 2.138, 5.986], [4.679, 3.568, 7.998], [0.535, 7.675, 8.344], [0.061, 2.708, 6.535], [8.034, 3.802, 11.956], [7.195, 4.681, 6.037], [7.486, 8.92, 6.624], [1.434, 8.998, 8.588], [0.747, 5.16, 5.524], [8.128, 1.734, 21.006], [3.81, 9.864, 6.163], [0.277, 6.996, 9.823], [6.38, 1.949, 12.438], [7.088, 8.873, 11.283], [3.826, 1.258, 12.576], [7.202, 4.192, 7.574], [10.064, 4.243, 6.186], [7.381, 5.081, 16.661], [4.435, 5.523, 11.404], [5.148, 2.332, 8.927], [7.341, 6.294, 5.975], [0.371, 0.977, 8.791], [3.012, 1.52, 11.164], [2.258, 0.226, 10.514], [2.702, 7.331, 5.652], [9.688, 4.899, 7.637], [8.979, 2.593, 8.611], [5.714, 4.137, 5.559], [2.903, 5.143, 11.844], [1.94, 2.671, 11.462], [8.505, 4.946, 9.858], [9.943, 1.676, 7.659], [5.19, 6.816, 12.098], [5.21, 1.019, 7.94], [4.917, 9.28, 12.733], [9.964, 0.862, 26.634], [2.987, 7.08, 22.89], [9.53, 2.219, 14.154], [1.215, 3.256, 24.618], [2.967, 4.673, 25.099], [1.214, 2.01, 26.206], [8.22, 7.255, 26.209], [5.17, 8.028, 19.259], [6.467, 4.674, 25.098], [4.552, 2.956, 22.536], [6.53, 4.407, 22.937], [8.236, 3.175, 22.479], [9.945, 1.896, 22.813], [8.76, 8.842, 18.881], [9.967, 10.499, 19.219], [8.226, 8.504, 24.626], [1.355, 7.011, 20.936], [1.216, 5.783, 24.818], [9.967, 9.919, 25.112], [1.218, 8.505, 24.626], [9.82, 0.536, 21.262], [6.59, 7.16, 22.435], [9.97, 8.551, 26.588], [2.966, 8.553, 26.582], [8.216, 2.008, 26.204], [2.964, 3.305, 26.574], [9.952, 9.68, 22.902], [10.122, 5.831, 21.068], [9.965, 3.304, 26.579], [4.715, 0.535, 24.815], [4.611, 4.374, 21.058], [5.174, 1.616, 20.226], [8.613, 9.814, 16.934], [9.852, 4.448, 22.831], [4.656, 8.394, 22.531], [6.5, 0.446, 21.358], [4.718, 5.787, 24.811], [8.862, 7.467, 20.518], [6.464, 3.304, 26.57], [6.452, 9.671, 22.998], [2.964, 9.921, 25.108], [6.263, 5.595, 21.236], [2.971, 6.11, 26.627], [2.913, 1.929, 22.337], [8.218, 0.531, 24.82], [8.143, 4.741, 20.833], [3.057, 8.737, 19.373], [3.794, 7.844, 14.754], [2.966, 0.865, 26.63], [5.97, 1.097, 17.366], [1.214, 0.533, 24.821], [4.713, 3.261, 24.615], [6.465, 9.922, 25.107], [1.26, 4.511, 21.113], [6.468, 6.111, 26.626], [6.966, 5.776, 14.021], [8.222, 3.255, 24.618], [8.218, 5.784, 24.815], [8.349, 8.265, 22.433], [8.119, 5.138, 18.596], [4.714, 2.01, 26.2], [4.719, 7.257, 26.205], [9.966, 6.109, 26.631], [9.967, 4.67, 25.103], [4.476, 7.772, 17.357], [1.218, 7.256, 26.21], [1.906, 0.768, 18.742], [6.469, 8.553, 26.579], [2.964, 4.393, 23.036], [4.717, 8.509, 24.623], [6.463, 0.864, 26.628], [1.308, 8.342, 22.531], [10.398, 4.777, 16.225], [2.312, 9.377, 17.003], [0.532, 2.042, 20.526], [4.384, 10.437, 14.857], [0.322, 8.33, 18.337], [7.519, 6.468, 15.475], [10.02, 7.131, 22.734], [5.267, 1.308, 13.814], [6.649, 3.618, 18.796], [9.232, 6.873, 15.15], [3.027, 9.563, 22.962], [6.936, 0.455, 14.5], [10.447, 6.63, 16.924], [10.112, 9.709, 13.838], [1.192, 2.964, 22.43], [6.266, 1.88, 22.719], [2.894, 5.684, 21.446], [8.555, 7.106, 17.662], [5.431, 2.352, 18.558], [4.013, 3.068, 17.952], [4.531, 6.931, 20.898], [5.214, 9.396, 20.796], [1.515, 3.72, 18.607], [6.487, 6.364, 19.331], [0.714, 7.671, 12.502], [5.013, 2.665, 14.764], [6.82, 9.881, 16.511], [0.68, 1.94, 16.744], [8.135, 9.733, 20.926], [1.594, 3.85, 13.792], [1.506, 9.591, 19.12], [8.759, 0.615, 13.456], [0.473, 2.396, 18.585], [10.044, 5.63, 18.979], [0.382, 3.194, 15.247], [8.461, 0.585, 11.483], [2.093, 6.473, 17.186], [6.696, 9.124, 18.515], [1.112, 9.712, 20.945], [9.355, 3.153, 18.495], [2.915, 7.849, 16.424], [1.132, 7.832, 15.222]]}, "structure_after_r2SCAN": {"cell_angstrom": [10.5, 10.5, 32.0], "elements": "O O O Si O O Si O O Si Si Si O O Si Si O Si O Si O Si Si Si O O Si O Si O O O Si Si O O Si O O Si O O Si O O O O O O O O O O Si O Si Si O O Si O O O O O O O O Si O O O O O O O Hf Hf Hf Hf Hf Hf O Hf O Hf O O O O Hf O Hf O O O Hf O O Hf O O O O O O Hf Hf O O O O Hf Hf O O O O O O O O O O Hf O O O O O Hf Hf Hf Hf O Hf O Hf O O O O O Hf O O O O O W O W O O O O Zr O Zr O Zr O W O O O O O O O Zr O O O W Zr W O Zr O O O O O W O", "tags": "100100001000001110111101111100100010100001000010111100110001100001110101211222212111111212221122221122111111212121212111212221212211222212121221111111111111111111111111111111111111111111", "positions_angstrom": [[2.118, 9.644, 13.442], [1.394, 6.51, 7.624], [8.62, 4.161, 5.366], [1.601, 4.145, 12.129], [8.257, 10.079, 8.906], [5.277, 7.773, 5.838], [3.845, 8.242, 6.406], [9.301, 0.424, 6.804], [4.873, 8.549, 10.138], [4.896, 7.31, 9.117], [1.675, 0.043, 8.992], [8.517, 4.153, 8.494], [9.757, 8.275, 7.538], [2.667, 0.768, 7.955], [10.127, 7.526, 11.231], [6.523, 3.293, 11.4], [5.301, 4.311, 11.664], [6.628, 7.547, 6.692], [4.42, 5.942, 9.804], [3.653, 9.348, 13.822], [4.075, 2.051, 10.089], [8.23, 9.812, 10.54], [4.367, 3.67, 6.409], [5.517, 8.404, 11.598], [9.555, 8.968, 10.841], [0.089, 4.546, 11.614], [9.033, 4.942, 11.354], [6.403, 8.237, 15.43], [2.022, 5.938, 6.241], [6.277, 7.185, 8.259], [8.97, 6.508, 11.762], [3.202, 4.806, 6.274], [3.911, 0.792, 6.944], [8.727, 9.536, 7.456], [6.46, 2.77, 9.839], [3.847, 7.892, 8.01], [0.74, 8.762, 13.721], [3.892, 2.138, 5.986], [4.679, 3.568, 7.998], [0.535, 7.675, 8.344], [0.061, 2.708, 6.535], [7.94, 3.886, 11.949], [7.195, 4.681, 6.037], [7.486, 8.92, 6.624], [1.434, 8.998, 8.588], [0.747, 5.16, 5.524], [7.927, 1.941, 20.782], [3.81, 9.864, 6.163], [0.241, 7.012, 9.815], [6.26, 2.002, 12.37], [7.033, 8.94, 11.326], [3.669, 1.393, 12.571], [7.202, 4.192, 7.574], [10.064, 4.243, 6.186], [7.177, 5.267, 16.454], [4.357, 5.587, 11.4], [5.148, 2.332, 8.927], [7.341, 6.294, 5.975], [0.371, 0.977, 8.791], [2.939, 1.597, 11.113], [2.226, 0.26, 10.515], [2.702, 7.331, 5.652], [9.688, 4.899, 7.637], [8.979, 2.593, 8.611], [5.714, 4.137, 5.559], [2.819, 5.227, 11.811], [1.88, 2.785, 11.286], [8.472, 4.975, 9.836], [9.943, 1.676, 7.659], [5.063, 6.908, 12.08], [5.21, 1.019, 7.94], [4.772, 9.399, 12.637], [9.756, 1.074, 26.398], [2.775, 7.286, 22.654], [9.385, 2.338, 13.988], [1.007, 3.468, 24.382], [2.759, 4.885, 24.863], [1.007, 2.222, 25.969], [8.013, 7.467, 25.973], [4.989, 8.214, 19.077], [6.259, 4.886, 24.862], [4.34, 3.164, 22.303], [6.323, 4.62, 22.706], [8.031, 3.38, 22.248], [9.744, 2.108, 22.579], [8.583, 9.054, 18.657], [9.785, 10.733, 18.986], [8.018, 8.716, 24.39], [1.147, 7.218, 20.705], [1.008, 5.995, 24.582], [9.76, 10.131, 24.876], [1.01, 8.717, 24.389], [9.617, 0.742, 21.042], [6.402, 7.378, 22.197], [9.763, 8.763, 26.352], [2.758, 8.765, 26.346], [8.008, 2.22, 25.968], [2.756, 3.518, 26.338], [9.75, 9.89, 22.668], [9.928, 6.03, 20.846], [9.757, 3.516, 26.343], [4.508, 0.747, 24.579], [4.411, 4.58, 20.823], [4.946, 1.829, 20.017], [8.4, 10.021, 16.728], [9.655, 4.656, 22.592], [4.44, 8.613, 22.308], [6.296, 0.658, 21.133], [4.51, 5.999, 24.574], [8.685, 7.677, 20.285], [6.256, 3.516, 26.333], [6.247, 9.894, 22.764], [2.756, 10.133, 24.872], [6.061, 5.798, 21.028], [2.763, 6.322, 26.391], [2.702, 2.141, 22.106], [8.01, 0.743, 24.583], [7.947, 4.942, 20.608], [2.892, 8.927, 19.172], [3.632, 7.926, 14.604], [2.758, 1.077, 26.394], [5.755, 1.295, 17.195], [1.006, 0.745, 24.584], [4.506, 3.473, 24.379], [6.258, 10.134, 24.871], [1.066, 4.708, 20.86], [6.26, 6.323, 26.39], [6.846, 5.984, 13.819], [8.014, 3.468, 24.381], [8.011, 5.996, 24.579], [8.151, 8.476, 22.203], [7.901, 5.345, 18.386], [4.507, 2.223, 25.963], [4.511, 7.469, 25.969], [9.759, 6.321, 26.395], [9.76, 4.882, 24.867], [4.33, 7.847, 17.195], [1.01, 7.468, 25.974], [1.737, 0.945, 18.515], [6.261, 8.765, 26.343], [2.756, 4.604, 22.796], [4.509, 8.721, 24.387], [6.256, 1.076, 26.392], [1.1, 8.541, 22.302], [10.185, 4.936, 15.988], [2.211, 9.499, 16.807], [0.34, 2.238, 20.305], [4.269, 10.531, 14.792], [0.134, 8.549, 18.108], [7.364, 6.67, 15.292], [9.811, 7.331, 22.509], [5.132, 1.427, 13.76], [6.427, 3.831, 18.595], [9.075, 7.085, 14.97], [2.816, 9.773, 22.718], [6.793, 0.589, 14.413], [10.273, 6.77, 16.751], [9.98, 9.788, 13.736], [0.992, 3.181, 22.204], [6.062, 2.1, 22.483], [2.689, 5.889, 21.21], [8.36, 7.3, 17.437], [5.204, 2.573, 18.355], [3.791, 3.298, 17.748], [4.343, 7.129, 20.696], [5.016, 9.608, 20.582], [1.268, 3.869, 18.329], [6.307, 6.571, 19.128], [0.667, 7.735, 12.452], [4.903, 2.804, 14.691], [6.591, 10.044, 16.369], [0.388, 2.011, 16.558], [7.936, 9.943, 20.69], [1.561, 3.84, 13.705], [1.341, 9.776, 18.9], [8.63, 0.697, 13.393], [0.22, 2.548, 18.385], [9.847, 5.817, 18.736], [0.214, 3.314, 15.104], [8.382, 0.657, 11.418], [1.9, 6.596, 17.076], [6.511, 9.307, 18.339], [0.901, 9.904, 20.71], [9.112, 3.319, 18.291], [2.758, 7.933, 16.284], [0.99, 7.931, 15.113]]}, "run_times": ["melt and quench of 2 cells with the learned potential PET-MAD, 64 runs (186 atoms): 4,592 to 6,851 s each on 4 vCPUs (AMD EPYC).", "r²SCAN relaxation, 128 runs (186 atoms): 148 to 1,033 s each on 16 vCPUs (AMD EPYC, Intel Xeon).", "HSE06 single point, 4 runs (186 atoms): 611 to 1,264 s each on 16 vCPUs (AMD EPYC, Intel Xeon)."]}